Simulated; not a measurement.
{"formula": "SrAuIn3", "space_group": "I4mm", "property": "Bader charges", "method": {"name": "r²SCAN, with Bader's analysis of the density", "program": "our DFT code", "known_error": "In our tests on over 100 crystals, our DFT code's and VASP's mean charges of an element differed by 0.01 e in the median, and by about 0.3 e at most, in perchlorates, where our DFT code's match a calculation with all the electrons."}, "notes": ["Sites are numbered by element in the order of the structure's list, and are given only where an element's atoms differ by 0.05 e or more.", "A Bader charge is not an oxidation state: in a salt it's usually smaller, and in an alloy it also counts how the atoms share the space.", "Our own script averages the atoms' charges, and gives any maximum of the density on a bond between two like atoms of a non-metal or metalloid to those atoms.", "Electrons between the atoms, as in an electride, count as an atom's unless the density has a maximum there.", "The values leave out spin–orbit coupling."], "values": {"mean_charges_e": {"Sr": 1.43, "Au": -1.23, "In": -0.07}, "charges_of_unlike_sites_e": {"In1": -0.33, "In2": 0.07}, "mean_basin_volumes_Å3": {"Sr": 21.1, "Au": 30.6, "In": 26.9}}, "structure": {"cell": {"a": 4.619, "c": 12.396}, "sites": [["Sr", "2a", 0, 0, 0], ["Au", "2a", 0, 0, 0.3964], ["In", "2a", 0, 0, 0.6135], ["In", "4b", 0, 0.5, 0.2652]], "relaxed_in": "r²SCAN", "starting_structure": "a calculated one from the Materials Project"}, "ground_state": {"method": "r²SCAN", "program": "our DFT code", "energy_above_hull_meV_per_atom": 0, "magnetic_order": "none"}, "run_times": {"this_property": ["Our DFT code, r²SCAN single point with Bader charges (5 atoms, 800 k-points): 17 s on 4 vCPUs (AMD EPYC)."]}}